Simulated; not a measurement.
{"formula": "SrBi6V4O20", "space_group": "P-1", "property": "orbital make-up of the electronic states", "method": {"name": "r²SCAN, with Löwdin's projections of the states", "program": "our DFT code", "known_error": "In our tests on 61 crystals, our DFT code and VASP agreed within 0.05 eV on a centre and 1 point on a share nine times in ten, but another choice of orbitals often changes a share by 10 to 60% of itself, and typically moves a centre by 0.1 eV, or by 0.3 for an early metal's d and 0.7 for a metal's p."}, "notes": ["Our DFT code projects the states on free atoms' orbitals, made orthogonal by Löwdin's method, and our own script averages over energy, so counts and shares are approximate.", "A shell's centre is the mean energy of the middle 80% of its filled states, over all its element's atoms, and its marks are the means around their 10% and 90% points. Its count includes its share of the bonds, so a formally empty shell has one too.", "What a shell has below the lowest energy that is counted, as in the 2s bands of N, O and F, is left out, so its count can be short.", "Energies are from the valence-band top, and states are counted down to −12 eV, or −17 for Bi 6s. A shell may have gaps between its marks, so its centre is a mean and needn't be a level. Weight in a distant band can pull a mark far out, and the centre too.", "The shares of the highest filled and the lowest empty state are means over any states that are degenerate with them. Those within 0.3 eV can differ, since a flatter band nearby can outweigh that state.", "The rest of the states lies in shells that aren't named, such as most elements' outer s, or in no orbital, as between the atoms. Most metals' empty p shells aren't projected on, so their neighbours' counts and shares take in part of that weight.", "The empty d shell of Sr is projected on for the shares, and not for the counts.", "The d shell of Sr is wide enough to take in part of the neighbours' states, so its weight in the filled states can be too high.", "These states are calculated without spin–orbit coupling, which would split Bi 6p.", "The remaining notes are on the crystal's structure and ground state.", "With spin–orbit coupling a gap in r²SCAN is usually too narrow, so it needn't be nearer the real one than the gap without."], "caution": "The crystal's structure or ground state is in some doubt; see the notes after the results.", "values": {"filled_shells": {"Bi 6s": {"electrons_per_atom": 1.8, "centre_eV": -7.91, "lower_mark_eV": -9.6, "upper_mark_eV": -0.9}, "Bi 6p": {"electrons_per_atom": 1.3, "centre_eV": -3.54, "lower_mark_eV": -4.7, "upper_mark_eV": -1.1}, "V 3d": {"electrons_per_atom": 3.0, "centre_eV": -3.33, "lower_mark_eV": -4.5, "upper_mark_eV": -1.9}, "O 2p": {"electrons_per_atom": 4.9, "centre_eV": -2.38, "lower_mark_eV": -4.4, "upper_mark_eV": -0.8}}, "shares_within_0.3_eV_of_the_valence_band_top_percent": {"O 2p": 75, "Bi 6s": 16, "Bi 6p": 5, "V 3d": 2, "the rest": 2}, "shares_within_0.3_eV_of_the_conduction_band_bottom_percent": {"V 3d": 63, "O 2p": 17, "Bi 6p": 16, "the rest": 4}, "shares_of_the_highest_filled_state_percent": {"O 2p": 76, "Bi 6s": 17, "Bi 6p": 4, "V 3d": 1, "the rest": 2}, "shares_of_the_lowest_empty_state_percent": {"V 3d": 63, "Bi 6p": 19, "O 2p": 12, "the rest": 5}}, "structure": {"cell": {"a": 7.149, "b": 7.95, "c": 9.384, "alpha": 106.65, "beta": 93.75, "gamma": 112.68}, "sites": [["Sr", "1a", 0, 0, 0], ["Bi", "2i", 0.2008, 0.7104, 0.6705], ["Bi", "2i", 0.3438, 0.1264, 0.519], ["Bi", "2i", 0.4235, 0.7913, 0.0713], ["V", "2i", 0.0533, 0.275, 0.7596], ["V", "2i", 0.3446, 0.3945, 0.2607], ["O", "2i", 0.0529, 0.791, 0.4258], ["O", "2i", 0.1059, 0.2439, 0.2741], ["O", "2i", 0.1296, 0.8314, 0.1447], ["O", "2i", 0.1692, 0.5254, 0.837], ["O", "2i", 0.2318, 0.1804, 0.7575], ["O", "2i", 0.3345, 0.9097, 0.8959], ["O", "2i", 0.3541, 0.3048, 0.0751], ["O", "2i", 0.3745, 0.6313, 0.3143], ["O", "2i", 0.4453, 0.9636, 0.6281], ["O", "2i", 0.4691, 0.6257, 0.6305]], "relaxed_in": "r²SCAN", "starting_structure": "a calculated one from the Materials Project"}, "ground_state": {"method": "r²SCAN", "program": "our DFT code", "energy_above_hull_meV_per_atom": 0, "magnetic_order": "none"}, "notes_on_the_results": {"notes": ["The remaining notes are on the crystal's structure and ground state.", "The ground state's band edges weren't searched for again with spin–orbit coupling, so its gap with that may be too wide.", "Without spin–orbit coupling, a wide gap in r²SCAN of an oxide of Bi is typically within about 10% of the measured edge of absorption."]}, "run_times": {"this_property": ["Our DFT code, r²SCAN single point with density of states, 2 runs (31 atoms, 48 k-points, 504-point k-mesh for the density of states): 2.1 to 2.3 min each on 16 vCPUs (AMD EPYC).", "Of these, the runs added for the analysis of the shells (methods run: r²SCAN) used 37 vCPU-minutes.", "Of these, the runs added for the analysis of the band edges (methods run: r²SCAN) used 34 vCPU-minutes.", "A calculation may also rest on runs that weren't added for it."]}}